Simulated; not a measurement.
{"formula": "Nb2Pt2InAl", "space_group": "Pm", "property": "relaxed structure and formation energy", "method": {"name": "r²SCAN", "program": "dft", "known_error": "On alloys and other crystals with few anions or none in our tests, it missed measured formation enthalpies by 0.05 eV per atom and volumes by 1.5% on average. Its competing phases and elements may have used any of our builds. Put on one zero, their energies agreed within 0.13 meV per atom in nine of ten, but about one magnetic run in fifty ended in another state."}, "notes": ["A learned potential took the relaxation's first steps, and DFT finished it. No distortion of lower symmetry was looked for, except any that an order of spins or orbitals brings, so the crystal may be unstable against one.", "The values with spin–orbit coupling rest on a further run, with no atom moved. All the others leave it out.", "The hull is built from a list of measured and predicted phases of these elements, in the same method. Most of those were relaxed by a learned potential and then loosely by DFT, which in a few left the potential's cell as it was.", "In our tests the cohesive energies of 22 transition metals missed by 0.4 eV per atom on average, and a compound carries its elements' errors in proportion.", "A label such as Nb1 counts that element's sites, in the structure's order.", "The formation energy is relative to bcc Nb, fcc Pt, tetragonal In and fcc Al.", "Our list of phases has no other structure of this formula, so none was compared.", "In an intermetallic compound, boride, carbide or silicide of a transition metal, the gap in r²SCAN can be too wide as well as too narrow.", "With spin–orbit coupling a gap in r²SCAN is usually too narrow, so it needn't be nearer the real one than the gap without."], "caution": "Some of these results are doubtful; see the notes after them.", "structure": {"cell": {"a": 10.635, "b": 4.338, "c": 10.65, "beta": 109.44}, "sites": [["Nb", "1a", 0, 0, 0], ["Nb", "1a", 0.2463, 0, 0.7518], ["Nb", "1a", 0.4949, 0, 0.492], ["Nb", "1a", 0.7509, 0, 0.2483], ["Nb", "1b", 0.1227, 0.5, 0.3693], ["Nb", "1b", 0.372, 0.5, 0.122], ["Nb", "1b", 0.6259, 0.5, 0.8756], ["Nb", "1b", 0.8702, 0.5, 0.6226], ["Pt", "1a", 0.0011, 0, 0.2428], ["Pt", "1a", 0.2422, 0, 0.9989], ["Pt", "1a", 0.4982, 0, 0.7484], ["Pt", "1a", 0.7384, 0, 0.4892], ["Pt", "1b", 0.1209, 0.5, 0.6332], ["Pt", "1b", 0.3707, 0.5, 0.3626], ["Pt", "1b", 0.6332, 0.5, 0.1307], ["Pt", "1b", 0.8802, 0.5, 0.8807], ["In", "1a", 0.4989, 0, 0.0008], ["In", "1a", 0.7492, 0, 0.7472], ["In", "1a", 0.9972, 0, 0.4972], ["In", "1b", 0.3703, 0.5, 0.6194], ["Al", "1a", 0.2478, 0, 0.2458], ["Al", "1b", 0.1222, 0.5, 0.8757], ["Al", "1b", 0.6216, 0.5, 0.3703], ["Al", "1b", 0.876, 0.5, 0.1239]], "relaxed_in": "r²SCAN", "before_relaxation": {"source": "a calculated one from the Open Quantum Materials Database", "space_group": "Pm", "cell": {"a": 10.687, "b": 4.358, "c": 10.706, "beta": 109.46}, "sites": [["Nb", "1a", 0, 0, 0], ["Nb", "1a", 0.2465, 0, 0.752], ["Nb", "1a", 0.495, 0, 0.4919], ["Nb", "1a", 0.7508, 0, 0.2483], ["Nb", "1b", 0.1225, 0.5, 0.3685], ["Nb", "1b", 0.3715, 0.5, 0.122], ["Nb", "1b", 0.6265, 0.5, 0.8764], ["Nb", "1b", 0.8707, 0.5, 0.6227], ["Pt", "1a", 0.0006, 0, 0.2421], ["Pt", "1a", 0.2417, 0, 0.999], ["Pt", "1a", 0.4988, 0, 0.7489], ["Pt", "1a", 0.7386, 0, 0.4892], ["Pt", "1b", 0.1212, 0.5, 0.6333], ["Pt", "1b", 0.3708, 0.5, 0.3625], ["Pt", "1b", 0.6328, 0.5, 0.1313], ["Pt", "1b", 0.8808, 0.5, 0.8811], ["In", "1a", 0.4982, 0, 0.0009], ["In", "1a", 0.7498, 0, 0.7472], ["In", "1a", 0.9976, 0, 0.4965], ["In", "1b", 0.3707, 0.5, 0.6192], ["Al", "1a", 0.2477, 0, 0.2462], ["Al", "1b", 0.1226, 0.5, 0.8756], ["Al", "1b", 0.6218, 0.5, 0.3709], ["Al", "1b", 0.8753, 0.5, 0.1238]]}}, "values": {"formation_energy_eV_per_atom": -0.675, "energy_above_hull_meV_per_atom": 21, "cohesive_energy_eV_per_atom": 5.71, "band_gap_eV": 0.51, "gap_is_direct": true, "least_direct_gap_eV": 0.51, "density_g_per_cm3": 10.29, "volume_Å3_per_atom": 19.3, "magnetic_order": "none", "formation_energy_with_spin_orbit_eV_per_atom": -0.682, "band_gap_with_spin_orbit_eV": 0.38, "least_direct_gap_with_spin_orbit_eV": 0.38, "dimensions_of_bonding": 3, "is_polar": true, "nearest_neighbours_Å": {"Nb–Pt": 2.57, "Pt–Al": 2.58, "Pt–In": 2.67}, "neighbours": {"Nb1": "4 Pt (2 at 2.58 and 2 at 2.62 Å), 5 Al (1 at 3.03, 2 at 3.05 and 2 at 3.06 Å) and 1 In at 3.10 Å", "Nb2": "4 Pt (2 at 2.64, 1 at 2.65 and 1 at 2.69 Å), 2 Al at 3.06 Å and 4 In (1 at 3.08, 1 at 3.10 and 2 at 3.11 Å)", "Nb3": "4 Pt (1 at 2.60, 2 at 2.67 and 1 at 2.72 Å), 3 Al (1 at 3.03 and 2 at 3.06 Å) and 3 In (2 at 3.08 and 1 at 3.13 Å)", "Nb4": "4 Pt (3 at 2.61 and 1 at 2.68 Å), 2 In at 3.04 and 3.07 Å and 4 Al (2 at 3.07 and 2 at 3.08 Å)", "Nb5": "4 Pt (2 at 2.65, 1 at 2.66 and 1 at 2.82 Å), 3 Al (1 at 3.02 and 2 at 3.06 Å) and 3 In (1 at 3.06 and 2 at 3.09 Å)", "Nb6": "4 Pt (1 at 2.57, 2 at 2.67 and 1 at 2.75 Å), 4 Al (1 at 3.05 and 3 at 3.06 Å) and 2 In at 3.06 Å", "Nb7": "4 Pt (2 at 2.68 and 2 at 2.69 Å), 1 Al at 3.06 Å and 5 In (4 at 3.08 and 1 at 3.15 Å)", "Nb8": "4 Pt (1 at 2.63, 2 at 2.71 and 1 at 2.72 Å), 4 In (2 at 3.04 and 2 at 3.08 Å) and 2 Al at 3.08 and 3.10 Å", "Pt1, Pt2 and Pt6": "4 Nb at 2.57 to 2.68 Å, 3 Al at 2.61 to 2.64 Å and 1 In at 2.72 to 2.74 Å", "Pt3": "4 In (1 at 2.67, 2 at 2.68 and 1 at 2.69 Å) and 4 Nb (2 at 2.68, 1 at 2.69 and 1 at 2.72 Å)", "Pt4, Pt7 and Pt8": "4 Nb at 2.60 to 2.75 Å, 2 Al at 2.59 to 2.61 Å and 2 In at 2.71 to 2.73 Å", "Pt5": "1 Al at 2.58 Å, 4 Nb (1 at 2.63, 2 at 2.64 and 1 at 2.82 Å) and 3 In (2 at 2.70 and 1 at 2.71 Å)", "In1, In2, In3 and In4": "4 Pt at 2.67 to 2.74 Å and 6 Nb at 3.04 to 3.15 Å", "Al1, Al2, Al3 and Al4": "4 Pt at 2.58 to 2.64 Å and 6 Nb at 3.02 to 3.10 Å"}, "lowest_mixture_of_other_formulas": [{"formula": "Nb3Pt4Al2", "space_group": "C2/m", "share_of_atoms": 0.39, "formation_energy_eV_per_atom": -0.845, "structure_is_by_analogy": true}, {"formula": "PtIn2", "space_group": "Fm-3m", "share_of_atoms": 0.25, "formation_energy_eV_per_atom": -0.608, "structure_is_from": "the Materials Project"}, {"formula": "Nb3Pt", "space_group": "Pm-3n", "share_of_atoms": 0.2, "formation_energy_eV_per_atom": -0.457, "structure_is_from": "the Materials Project"}, {"formula": "Nb2PtAl3", "space_group": "P6_3/mmc", "share_of_atoms": 0.16, "formation_energy_eV_per_atom": -0.77, "structure_is_from": "OQMD"}], "energy_above_that_mixture_meV_per_atom": 21}, "notes_on_the_results": {"notes": ["With a gap as narrow as this crystal's, r²SCAN can put the wrong valley lowest, as it does in Ge.", "No moments survive from a start with parallel spins.", "The band gap is direct, at the zone-boundary point k = (0, 0.5, 0). The valence bands are as high at Γ, to within 0.01 eV. Here k is in the reciprocal axes of the conventional cell.", "Spin–orbit coupling changes the gap by at most a third, and on average narrows the direct gaps by under a third of the least one, so the bands are taken not to be inverted by it. Its band edges weren't searched for again with spin–orbit coupling, so its gap with that may be too wide."]}, "run_times": {"relaxation_and_ground_state": ["The learned potential PET-MAD, first guess at the structure, which DFT may not use (24 atoms): 13 s on 4 vCPUs (Intel Xeon).", "r²SCAN single point, 3 runs (24 atoms): from 12 s (24 k-points, spin-polarised) to 28 s (128 k-points) on 16 vCPUs, summing to 62 s.", "r²SCAN single point (24 atoms, 24 k-points): 22 s on 4 vCPUs (AMD EPYC).", "r²SCAN relaxation (24 atoms, 48 k-points, 5 steps): 42 s on 16 vCPUs (Intel Xeon).", "r²SCAN single point with band energies, 2 runs (24 atoms, 48 k-points): 40 s (bands at 30 k-points) and 79 s (bands at 96 k-points) on 16 vCPUs (Intel Xeon).", "r²SCAN+SOC single point with band energies (24 atoms, 24 k-points, bands at 12 k-points): 28 s on 16 vCPUs (AMD EPYC).", "Together these used 69 vCPU-minutes."]}}